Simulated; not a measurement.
{"material": "monolayer GaS on Cr(110)", "family": "contacts to monolayer semiconductors", "design": {"channel": "GaS", "contact": "Cr", "face": null}, "system": "monolayer GaS on Cr(110)", "channel": "GaS", "contact": "Cr", "contact_structure": "bcc", "contact_face": "(110)", "method": "One unstrained sheet on a slab of the contact, relaxed in r²SCAN+rVV10 by our DFT code, with 0.1 eV of Gaussian smearing, from a structure that the learned potential PET-MAD had chosen and relaxed. The free sheet's HSE06 band edges, with spin–orbit shifts from r²SCAN in VASP, are placed by the electrostatic potential at the sheet's innermost atoms. The values are the cells' weighted mean.", "check_against_measurements": {"summary": "Against published spectra of 18 monolayers on clean conductors (such as those of Bruix et al.), hole barriers were 0.20 eV off (root mean square, and 0.64 at worst), and the change from one channel to another 0.13 eV off, while three monolayer transistors' electron barriers (Xing et al. and Liu et al.) were 0.16 to 0.63 eV under the calculated ones. The change from one contact to another is much less sure: in those spectra it was 0.23 eV off, no better than predicting no change (0.20), and in devices, mostly of thicker flakes that were calculated as one sheet, it was 0.34 eV off against 0.42, a gain that rests on one laboratory's series, with only 5 of 14 large calculated changes measured at half their size or more. One more measured contact gave no result, as its relaxation didn't settle. A later comparison, with one spectrum each of MoSSe, WSSe, PtTe₂, phosphorene, arsenene and PbI₂ (such as that of Sakano et al.), was worse: their hole barriers were 0.38 eV off (0.73 for phosphorene), and a change of channel 0.41 eV, against 0.73 for predicting none. Beyond those, only the dichalcogenides of Mo and W, PtSe₂, InSe and GaSe were compared. The other properties, the metallic compounds and most of the other contacts weren't.", "properties": {"electron barrier": {"bar": "missed, with an error of 0.23 eV in a change of contact in spectra, against 0.20 for predicting no change, though it met the bar in devices and, over all the spectra, for a change of channel", "least_change_taken_as_resolved": "0.45 eV"}, "hole barrier": {"bar": "missed, with an error of 0.23 eV in a change of contact in spectra, against 0.20 for predicting no change, though it met the bar in devices and, over all the spectra, for a change of channel", "least_change_taken_as_resolved": "0.45 eV"}}, "failed": {"a barrier's change between two contacts, against spectra": "an error in a change of 0.23 eV, against a bar of 0.40 and 0.20 for predicting no change, though it beat that against devices"}}, "limits": "This is an ideal, clean and static contact to an undoped sheet, unlike a metal that is evaporated straight onto one. The free sheet's edges are moved rigidly, which leaves out the contact's screening of the gap and the mixing of their states. Barriers read from transistors can be far lower. Only pure Fe, Co and Ni have spin, and no charge density wave is looked for, though a contact's free top layer can relax into one. The sheet can shift one thin slab's work function by up to about 0.3 eV.", "caution": "Some of these results are doubtful; see the notes after them.", "definitions": "The electron barrier is the sheet's conduction edge less the Fermi level, and the hole barrier the Fermi level less its valence edge. The spacing is between the two facing planes of atoms. The work of separation parts the two without letting either relax.", "free_sheet": {"structure": "GaSe type", "lattice_A": [3.576, 3.576], "ionisation_energy_eV": 6.808, "electron_affinity_eV": 3.534}, "values": {"electron_barrier_eV": 0.876, "hole_barrier_eV": 2.398, "work_function_of_slab_underside_eV": 5.069, "vacuum_level_change_on_adding_sheet_eV": -0.649, "rigid_work_of_separation_J_per_m2": 1.531, "spacing_between_outer_planes_A": 2.119}, "cells": [{"contact_thickness": "5 planes", "contact_strains": [0.0187, -0.0353], "area_A2": 44.3, "weight": 0.5, "values": {"electron_barrier_eV": 0.877, "hole_barrier_eV": 2.397, "work_function_of_slab_underside_eV": 5.057, "vacuum_level_change_on_adding_sheet_eV": -0.638, "rigid_work_of_separation_J_per_m2": 1.544, "spacing_between_outer_planes_A": 2.117}, "largest_force_eV_per_A": 0.028, "structure_from_learned_potential": {"cell_A": [[0.0, 6.194, 0.0], [-7.152, 0.0, 0.0], [0.0, 0.0, 28.885]], "symbols": ["Ga", "Ga", "S", "S", "Ga", "Ga", "S", "S", "Ga", "Ga", "S", "S", "Ga", "Ga", "S", "S", "Cr", "Cr", "Cr", "Cr", "Cr", "Cr", "Cr", "Cr", "Cr", "Cr", "Cr", "Cr", "Cr", "Cr", "Cr", "Cr", "Cr", "Cr", "Cr", "Cr", "Cr", "Cr", "Cr", "Cr", "Cr", "Cr", "Cr", "Cr", "Cr", "Cr", "Cr", "Cr", "Cr", "Cr", "Cr", "Cr", "Cr", "Cr", "Cr", "Cr"], "positions_A": [[-9.127, 4.261, 20.738], [-9.078, 4.262, 18.243], [-9.16, 6.31, 21.853], [-9.288, 6.364, 17.033], [-10.978, 7.309, 20.783], [-11.071, 7.259, 18.309], [-10.936, 9.415, 21.799], [-10.905, 9.37, 17.277], [-5.588, 4.267, 20.748], [-5.571, 4.3, 18.271], [-5.614, 6.305, 21.885], [-5.656, 6.238, 16.822], [-7.374, 7.327, 20.723], [-7.387, 7.267, 18.188], [-7.361, 9.394, 21.826], [-7.279, 9.368, 17.058], [0.008, -0.002, 14.891], [-0.896, 3.867, 14.914], [-1.809, 1.498, 14.938], [-2.635, 5.407, 14.929], [-3.588, 3.1, 14.98], [-4.508, 0.803, 14.897], [-5.339, 4.67, 14.901], [-6.273, 2.339, 14.92], [-5.811, 0.387, 12.972], [-6.705, 4.258, 12.972], [-0.447, 1.936, 12.972], [-1.341, 5.807, 12.972], [-2.235, 3.484, 12.972], [-3.129, 1.161, 12.972], [-4.023, 5.032, 12.972], [-4.917, 2.71, 12.972], [-4.47, 0.774, 10.941], [-5.364, 4.645, 10.941], [-6.258, 2.323, 10.941], [0.0, 0.0, 10.941], [-0.894, 3.871, 10.941], [-1.788, 1.548, 10.941], [-2.682, 5.42, 10.941], [-3.576, 3.097, 10.941], [-3.129, 1.161, 8.929], [-4.023, 5.032, 8.929], [-4.917, 2.71, 8.929], [-5.811, 0.387, 8.929], [-6.705, 4.258, 8.929], [-0.447, 1.936, 8.929], [-1.341, 5.807, 8.929], [-2.235, 3.484, 8.929], [-1.788, 1.548, 7.0], [-2.682, 5.42, 7.0], [-3.576, 3.097, 7.0], [-4.47, 0.774, 7.0], [-5.364, 4.645, 7.0], [-6.258, 2.323, 7.0], [0.0, 0.0, 7.0], [-0.894, 3.871, 7.0]]}, "structure_after_dft": {"cell_A": [[0.0, 6.194, 0.0], [-7.152, 0.0, 0.0], [0.0, 0.0, 28.885]], "symbols": ["Ga", "Ga", "S", "S", "Ga", "Ga", "S", "S", "Ga", "Ga", "S", "S", "Ga", "Ga", "S", "S", "Cr", "Cr", "Cr", "Cr", "Cr", "Cr", "Cr", "Cr", "Cr", "Cr", "Cr", "Cr", "Cr", "Cr", "Cr", "Cr", "Cr", "Cr", "Cr", "Cr", "Cr", "Cr", "Cr", "Cr", "Cr", "Cr", "Cr", "Cr", "Cr", "Cr", "Cr", "Cr", "Cr", "Cr", "Cr", "Cr", "Cr", "Cr", "Cr", "Cr"], "positions_A": [[-9.089, 4.293, 20.719], [-9.071, 4.271, 18.259], [-9.132, 6.337, 21.81], [-9.293, 6.391, 17.032], [-10.935, 7.374, 20.745], [-11.095, 7.293, 18.308], [-10.885, 9.462, 21.784], [-10.883, 9.414, 17.24], [-5.534, 4.293, 20.726], [-5.504, 4.362, 18.285], [-5.578, 6.346, 21.82], [-5.687, 6.268, 16.778], [-7.355, 7.363, 20.708], [-7.371, 7.28, 18.236], [-7.32, 9.433, 21.782], [-7.248, 9.381, 17.104], [0.018, -0.002, 14.878], [-0.876, 3.86, 14.93], [-1.808, 1.526, 14.939], [-2.625, 5.421, 14.932], [-3.586, 3.104, 14.962], [-4.502, 0.784, 14.891], [-5.351, 4.652, 14.915], [-6.284, 2.323, 14.925], [-5.811, 0.387, 12.967], [-6.705, 4.258, 12.967], [-0.447, 1.936, 12.967], [-1.341, 5.807, 12.967], [-2.235, 3.484, 12.967], [-3.129, 1.161, 12.967], [-4.023, 5.032, 12.967], [-4.917, 2.71, 12.967], [-4.47, 0.774, 10.955], [-5.364, 4.645, 10.955], [-6.258, 2.323, 10.955], [0.0, 0.0, 10.955], [-0.894, 3.871, 10.955], [-1.788, 1.548, 10.955], [-2.682, 5.42, 10.955], [-3.576, 3.097, 10.955], [-3.129, 1.161, 8.937], [-4.023, 5.032, 8.937], [-4.917, 2.71, 8.937], [-5.811, 0.387, 8.937], [-6.705, 4.258, 8.937], [-0.447, 1.936, 8.937], [-1.341, 5.807, 8.937], [-2.235, 3.484, 8.937], [-1.788, 1.548, 7.006], [-2.682, 5.42, 7.006], [-3.576, 3.097, 7.006], [-4.47, 0.774, 7.006], [-5.364, 4.645, 7.006], [-6.258, 2.323, 7.006], [0.0, 0.0, 7.006], [-0.894, 3.871, 7.006]]}}, {"contact_thickness": "6 planes", "contact_strains": [0.0187, -0.0353], "area_A2": 44.3, "weight": 0.5, "values": {"electron_barrier_eV": 0.875, "hole_barrier_eV": 2.399, "work_function_of_slab_underside_eV": 5.08, "vacuum_level_change_on_adding_sheet_eV": -0.66, "rigid_work_of_separation_J_per_m2": 1.519, "spacing_between_outer_planes_A": 2.121}, "largest_force_eV_per_A": 0.031, "structure_from_learned_potential": {"cell_A": [[0.0, 6.194, 0.0], [-7.152, 0.0, 0.0], [0.0, 0.0, 30.897]], "symbols": ["Ga", "Ga", "S", "S", "Ga", "Ga", "S", "S", "Ga", "Ga", "S", "S", "Ga", "Ga", "S", "S", "Cr", "Cr", "Cr", "Cr", "Cr", "Cr", "Cr", "Cr", "Cr", "Cr", "Cr", "Cr", "Cr", "Cr", "Cr", "Cr", "Cr", "Cr", "Cr", "Cr", "Cr", "Cr", "Cr", "Cr", "Cr", "Cr", "Cr", "Cr", "Cr", "Cr", "Cr", "Cr", "Cr", "Cr", "Cr", "Cr", "Cr", "Cr", "Cr", "Cr", "Cr", "Cr", "Cr", "Cr", "Cr", "Cr", "Cr", "Cr"], "positions_A": [[-9.129, 4.261, 22.75], [-9.078, 4.263, 20.255], [-9.161, 6.311, 23.863], [-9.287, 6.367, 19.046], [-10.981, 7.309, 22.794], [-11.072, 7.259, 20.32], [-10.938, 9.415, 23.811], [-10.905, 9.371, 19.289], [-5.589, 4.267, 22.76], [-5.57, 4.301, 20.282], [-5.617, 6.304, 23.897], [-5.659, 6.239, 18.833], [-7.376, 7.326, 22.734], [-7.386, 7.268, 20.201], [-7.363, 9.393, 23.836], [-7.279, 9.369, 19.072], [0.008, -0.003, 16.901], [-0.896, 3.867, 16.926], [-1.809, 1.498, 16.949], [-2.635, 5.407, 16.941], [-3.588, 3.101, 16.992], [-4.508, 0.803, 16.909], [-5.34, 4.67, 16.912], [-6.274, 2.339, 16.933], [-5.811, 0.387, 14.986], [-6.705, 4.258, 14.986], [-0.447, 1.936, 14.986], [-1.341, 5.807, 14.986], [-2.235, 3.484, 14.986], [-3.129, 1.161, 14.986], [-4.023, 5.032, 14.986], [-4.917, 2.71, 14.986], [-4.47, 0.774, 12.958], [-5.364, 4.645, 12.958], [-6.258, 2.323, 12.958], [0.0, 0.0, 12.958], [-0.894, 3.871, 12.958], [-1.788, 1.548, 12.958], [-2.682, 5.42, 12.958], [-3.576, 3.097, 12.958], [-3.129, 1.161, 10.943], [-4.023, 5.032, 10.943], [-4.917, 2.71, 10.943], [-5.811, 0.387, 10.943], [-6.705, 4.258, 10.943], [-0.447, 1.936, 10.943], [-1.341, 5.807, 10.943], [-2.235, 3.484, 10.943], [-1.788, 1.548, 8.927], [-2.682, 5.42, 8.927], [-3.576, 3.097, 8.927], [-4.47, 0.774, 8.927], [-5.364, 4.645, 8.927], [-6.258, 2.323, 8.927], [0.0, 0.0, 8.927], [-0.894, 3.871, 8.927], [-0.447, 1.936, 7.0], [-1.341, 5.807, 7.0], [-2.235, 3.484, 7.0], [-3.129, 1.161, 7.0], [-4.023, 5.032, 7.0], [-4.917, 2.71, 7.0], [-5.811, 0.387, 7.0], [-6.705, 4.258, 7.0]]}, "structure_after_dft": {"cell_A": [[0.0, 6.194, 0.0], [-7.152, 0.0, 0.0], [0.0, 0.0, 30.897]], "symbols": ["Ga", "Ga", "S", "S", "Ga", "Ga", "S", "S", "Ga", "Ga", "S", "S", "Ga", "Ga", "S", "S", "Cr", "Cr", "Cr", "Cr", "Cr", "Cr", "Cr", "Cr", "Cr", "Cr", "Cr", "Cr", "Cr", "Cr", "Cr", "Cr", "Cr", "Cr", "Cr", "Cr", "Cr", "Cr", "Cr", "Cr", "Cr", "Cr", "Cr", "Cr", "Cr", "Cr", "Cr", "Cr", "Cr", "Cr", "Cr", "Cr", "Cr", "Cr", "Cr", "Cr", "Cr", "Cr", "Cr", "Cr", "Cr", "Cr", "Cr", "Cr"], "positions_A": [[-9.091, 4.293, 22.739], [-9.082, 4.266, 20.281], [-9.132, 6.338, 23.832], [-9.286, 6.389, 19.053], [-10.933, 7.373, 22.762], [-11.091, 7.291, 20.325], [-10.887, 9.461, 23.801], [-10.892, 9.412, 19.256], [-5.535, 4.293, 22.743], [-5.511, 4.36, 20.301], [-5.578, 6.346, 23.835], [-5.687, 6.267, 18.797], [-7.358, 7.364, 22.726], [-7.37, 7.284, 20.255], [-7.321, 9.433, 23.801], [-7.258, 9.384, 19.121], [0.017, -0.002, 16.89], [-0.879, 3.86, 16.944], [-1.806, 1.522, 16.953], [-2.627, 5.421, 16.95], [-3.586, 3.104, 16.977], [-4.503, 0.785, 16.905], [-5.354, 4.652, 16.928], [-6.284, 2.326, 16.938], [-5.811, 0.387, 14.977], [-6.705, 4.258, 14.977], [-0.447, 1.936, 14.977], [-1.341, 5.807, 14.977], [-2.235, 3.484, 14.977], [-3.129, 1.161, 14.977], [-4.023, 5.032, 14.977], [-4.917, 2.71, 14.977], [-4.47, 0.774, 12.963], [-5.364, 4.645, 12.963], [-6.258, 2.323, 12.963], [0.0, 0.0, 12.963], [-0.894, 3.871, 12.963], [-1.788, 1.548, 12.963], [-2.682, 5.42, 12.963], [-3.576, 3.097, 12.963], [-3.129, 1.161, 10.952], [-4.023, 5.032, 10.952], [-4.917, 2.71, 10.952], [-5.811, 0.387, 10.952], [-6.705, 4.258, 10.952], [-0.447, 1.936, 10.952], [-1.341, 5.807, 10.952], [-2.235, 3.484, 10.952], [-1.788, 1.548, 8.933], [-2.682, 5.42, 8.933], [-3.576, 3.097, 8.933], [-4.47, 0.774, 8.933], [-5.364, 4.645, 8.933], [-6.258, 2.323, 8.933], [0.0, 0.0, 8.933], [-0.894, 3.871, 8.933], [-0.447, 1.936, 6.999], [-1.341, 5.807, 6.999], [-2.235, 3.484, 6.999], [-3.129, 1.161, 6.999], [-4.023, 5.032, 6.999], [-4.917, 2.71, 6.999], [-5.811, 0.387, 6.999], [-6.705, 4.258, 6.999]]}}], "notes_on_the_results": {"notes": ["the sheet is chemically bound, by over 1 J/m², so mixed states may lie in its gap, and the barriers only say where the free sheet's edges would lie"]}, "run_times": ["starting structure from the learned potential PET-MAD, 2 runs (56 to 64 atoms): 51 to 54 s each on 16 vCPUs (AMD EPYC).", "r²SCAN+rVV10 relaxation in our DFT code, 2 runs (56 to 64 atoms): 287 to 303 s each on 16 vCPUs (AMD EPYC).", "r²SCAN+rVV10 single point in our DFT code, 2 runs (56 to 64 atoms): 159 to 444 s each on 16 vCPUs (AMD EPYC).", "r²SCAN+rVV10 single points on the whole and its two parts in our DFT code, 2 runs (56 to 64 atoms): 140 to 165 s each on 16 vCPUs (AMD EPYC)."]}